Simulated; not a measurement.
{"formula": "Ba2GeTe2F2", "space_group": "P-4m2", "property": "Bader charges", "method": {"name": "r²SCAN+rVV10, with Bader's analysis of the density", "program": "our DFT code", "known_error": "In our tests on over 100 crystals, our DFT code's and VASP's mean charges of an element differed by 0.01 e in the median, and by about 0.3 e at most, in perchlorates, where our DFT code's match a calculation with all the electrons."}, "notes": ["A Bader charge is not an oxidation state: in a salt it's usually smaller, and in an alloy it also counts how the atoms share the space.", "Our own script averages the atoms' charges, and gives any maximum of the density on a bond between two like atoms of a non-metal or metalloid to those atoms.", "The values leave out spin–orbit coupling.", "The remaining notes are on the crystal's structure and ground state.", "Without spin–orbit coupling, a narrow gap in r²SCAN+rVV10 of a compound of Sb, Te, Hg or Tl can be too wide as well as too narrow.", "With spin–orbit coupling a gap in r²SCAN+rVV10 is usually too narrow, so it needn't be nearer the real one than the gap without."], "structure": {"cell": {"a": 4.481, "c": 10.038}, "sites": [["Ba", "2g", 0, 0.5, 0.3584], ["Ge", "1a", 0, 0, 0], ["Te", "2g", 0, 0.5, 0.8158], ["F", "1c", 0.5, 0.5, 0.5], ["F", "1d", 0, 0, 0.5]], "relaxed_in": "r²SCAN+rVV10", "starting_structure": "a calculated one from the Open Quantum Materials Database"}, "values": {"mean_charges_e": {"Ba": 1.56, "Ge": 0.45, "Te": -0.92, "F": -0.86}, "mean_basin_volumes_Å3": {"Ba": 25.9, "Ge": 25.7, "Te": 46.9, "F": 15.1}}, "ground_state": {"method": "r²SCAN+rVV10", "program": "our DFT code", "energy_above_hull_meV_per_atom": 97, "magnetic_order": "none"}, "run_times": {"this_property": ["Our DFT code, r²SCAN+rVV10 single point with Bader charges (7 atoms, 196 k-points): 18 s on 4 vCPUs (AMD EPYC)."]}}